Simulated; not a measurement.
{"formula": "YbH2P2O7", "space_group": "C2/c", "property": "band gap", "method": {"name": "HSE06, without phonons or spin–orbit coupling, but for the values that name the coupling", "program": "dft", "known_error": "In our tests on two compounds of divalent ytterbium, HSE06's gap without spin–orbit coupling was 0.3 and 0.85 eV narrower than the measured one."}, "notes": ["The change that spin–orbit coupling makes to the gap is from HSE06 made self-consistent with it.", "HSE06 puts ytterbium's filled 4f levels too high, so a gap that starts from them is too narrow, and far too narrow with the coupling.", "The remaining notes are on the crystal's structure and ground state.", "r²SCAN binds trivalent Yb too weakly, by about 0.6 eV for each Yb atom beyond its usual error, and divalent YbCl₂ by 0.4, in our tests against measurement."], "caution": "The crystal's structure or ground state is in some doubt; see the notes after the results.", "structure": {"cell": {"a": 7.401, "b": 8.142, "c": 9.863, "beta": 100.98}, "sites": [["Yb", "4a", 0, 0, 0], ["H", "8f", 0.2153, 0.2915, 0.1527], ["P", "8f", 0.1634, 0.3874, 0.6908], ["O", "4e", 0, 0.5235, 0.25], ["O", "8f", 0.091, 0.2442, 0.6041], ["O", "8f", 0.1971, 0.1716, 0.1747], ["O", "8f", 0.2437, 0.0231, 0.8736]], "relaxed_in": "r²SCAN", "starting_structure": "a guess, made by putting other elements into another crystal's structure, and relaxing or resizing it with learned potentials"}, "values": {"band_gap_eV": 2.43, "gap_type": "direct", "valence_top_at": "Γ", "conduction_bottom_at": "Γ", "least_direct_gap_eV": 2.43, "band_gap_with_spin_orbit_eV": 1.8, "least_direct_gap_with_spin_orbit_eV": 1.8}, "ground_state": {"method": "r²SCAN", "program": "dft", "energy_above_hull_meV_per_atom": 67, "band_gap_eV": 0.0, "band_gap_with_spin_orbit_eV": 0.0, "magnetic_order": "none"}, "notes_on_the_results": {"notes": ["The structure was relaxed as a metal's, since r²SCAN leaves it no gap.", "The remaining notes are on the crystal's structure and ground state.", "r²SCAN puts ytterbium's filled 4f states too high, which often closes a gap. In that functional the crystal's electrons nearly fill whole bands, so the real one may well be a semiconductor."]}, "run_times": {"this_property": ["HSE06 single point with band energies, 3 runs (24 atoms): from 86 s (18 k-points, bands at 4 k-points) to 4.4 min (50 k-points, bands at 4 k-points) on 16 vCPUs (Intel Xeon), summing to 9.3 min.", "HSE06+SOC single point with band energies (24 atoms, 45 k-points, bands at 1 k-point): 9.3 min on 32 vCPUs (Intel Xeon).", "Together these used 7.4 vCPU-hours."]}}